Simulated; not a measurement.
{"formula": "KPdUSe3", "space_group": "Cmcm", "property": "Bader charges", "method": {"name": "r²SCAN+rVV10, with Bader's analysis of the density", "program": "our DFT code", "known_error": "In our tests on over 100 crystals, our DFT code's and VASP's mean charges of an element differed by 0.01 e in the median, and by about 0.3 e at most, in perchlorates, where our DFT code's match a calculation with all the electrons."}, "notes": ["Sites are numbered by element in the order of the structure's list, and are given only where an element's atoms differ by 0.05 e or more.", "A Bader charge is not an oxidation state: in a salt it's usually smaller, and in an alloy it also counts how the atoms share the space.", "Our own script averages the atoms' charges, and gives any maximum of the density on a bond between two like atoms of a non-metal or metalloid to those atoms.", "The values leave out spin–orbit coupling.", "The remaining notes are on the crystal's structure and ground state.", "A partly filled 5f shell has several states in r²SCAN, and a calculation can end in one that is up to 0.1 eV per atom above the lowest, with another gap and another ranking of the magnetic orders.", "The ground state's moments on uranium are the spins alone, without the orbital moments that spin–orbit coupling brings. The real moments on uranium, and their order, may be quite different, or they may vanish.", "r²SCAN puts the filled 5f levels of uranium too high and the empty ones too low, so the real gap may be much wider than r²SCAN's.", "r²SCAN+rVV10 can choose the wrong magnetic order, or give one to a crystal that really has none."], "caution": "The crystal's structure or ground state is in some doubt; see the notes after the results.", "values": {"mean_charges_e": {"K": 0.82, "Pd": -0.14, "U": 1.93, "Se": -0.87}, "charges_of_unlike_sites_e": {"Se1": -0.8, "Se2": -0.9}, "mean_basin_volumes_Å3": {"K": 20.6, "Pd": 20.3, "U": 19.7, "Se": 30.9}}, "structure": {"cell": {"a": 4.1, "b": 14.202, "c": 10.522}, "sites": [["K", "4c", 0, 0.2521, 0.25], ["Pd", "4c", 0, 0.5383, 0.25], ["U", "4a", 0, 0, 0], ["Se", "4c", 0, 0.9325, 0.25], ["Se", "8f", 0, 0.3679, 0.5472]], "relaxed_in": "r²SCAN+rVV10", "starting_structure": "a calculated one from the Open Quantum Materials Database"}, "ground_state": {"method": "r²SCAN+rVV10", "program": "our DFT code", "energy_above_hull_meV_per_atom": 0, "magnetic_order": "antiferromagnetic"}, "notes_on_the_results": {"notes": ["The remaining notes are on the crystal's structure and ground state.", "The ground state's band edges weren't searched for again with spin–orbit coupling, so its gap with that may be too wide."]}, "run_times": {"this_property": ["Our DFT code, r²SCAN+rVV10 single point with Bader charges (24 atoms, 96 k-points, spin-polarised): 13 min on 16 vCPUs (AMD EPYC)."]}}